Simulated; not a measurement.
{"formula": "Be2Ge2AsP3", "space_group": "C2", "property": "infrared spectrum", "method": {"name": "r²SCAN, from the harmonic vibrations at Γ and the Born charges", "program": "dft", "known_error": "In our tests of r²SCAN on 200 measured infrared and Raman lines of 41 crystals, half of the frequencies were within 1.6% and nine in ten within 7%, soft ones worst, but no intensity was compared with a measurement."}, "notes": ["By symmetry, the optical modes are 10A + 11B, seen in both Raman and infrared spectra.", "The lines are at their harmonic, transverse frequencies. Stability away from Γ wasn't calculated. Intensities are areas, averaged over directions and for a mole of the formula as it's written. A relative one has the largest as 100. Brackets give the direction of the field that is absorbed. Only the main shares of the kinetic energy are given. A line with no motion named may still stretch bonds."], "caution": "Some of these results are doubtful; see the notes after them.", "values": {"infrared_active_lines": 21, "strongest_line_cm-1": 594, "its_intensity_km_per_mol": 423, "total_intensity_km_per_mol": 1708, "highest_polar_longitudinal_frequency_cm-1": 607, "lines": [{"frequency_cm-1": 132, "symmetry": "B (⊥ b)", "relative_intensity": 0, "raman_active": true, "kinetic_energy": "Ge 57%, As 21%, P 19%"}, {"frequency_cm-1": 133, "symmetry": "A (∥ b)", "relative_intensity": 0, "raman_active": true, "kinetic_energy": "Ge 59%, P 19%, As 19%"}, {"frequency_cm-1": 170, "symmetry": "B (⊥ b)", "relative_intensity": 6, "raman_active": true, "kinetic_energy": "As 59%, Ge 29%"}, {"frequency_cm-1": 179, "symmetry": "A (∥ b)", "relative_intensity": 0, "raman_active": true, "kinetic_energy": "Ge 69%, P 17%"}, {"frequency_cm-1": 211, "symmetry": "B (⊥ b)", "relative_intensity": 15, "raman_active": true, "kinetic_energy": "P 60%, Be 17%, Ge 17%"}, {"frequency_cm-1": 225, "symmetry": "A (∥ b)", "relative_intensity": 9, "raman_active": true, "kinetic_energy": "P 68%, Ge 16%"}, {"frequency_cm-1": 263, "symmetry": "A (∥ b)", "relative_intensity": 4, "raman_active": true, "kinetic_energy": "As 43%, Ge 43%"}, {"frequency_cm-1": 268, "symmetry": "B (⊥ b)", "relative_intensity": 6, "raman_active": true, "kinetic_energy": "As 52%, Ge 33%"}, {"frequency_cm-1": 317, "symmetry": "B (⊥ b)", "relative_intensity": 5, "raman_active": true, "kinetic_energy": "P 75%"}, {"frequency_cm-1": 337, "symmetry": "A (∥ b)", "relative_intensity": 4, "raman_active": true, "kinetic_energy": "P 76%, Ge 19%"}, {"frequency_cm-1": 339, "symmetry": "B (⊥ b)", "relative_intensity": 11, "raman_active": true, "kinetic_energy": "P 52%, Ge 37%"}, {"frequency_cm-1": 363, "symmetry": "A (∥ b)", "relative_intensity": 2, "raman_active": true, "kinetic_energy": "P 68%, Ge 25%"}, {"frequency_cm-1": 373, "symmetry": "B (⊥ b)", "relative_intensity": 6, "raman_active": true, "kinetic_energy": "P 91%"}, {"frequency_cm-1": 374, "symmetry": "A (∥ b)", "relative_intensity": 16, "raman_active": true, "kinetic_energy": "P 75%, Ge 24%"}, {"frequency_cm-1": 392, "symmetry": "B (⊥ b)", "relative_intensity": 21, "raman_active": true, "kinetic_energy": "P 79%, Ge 20%"}, {"frequency_cm-1": 513, "symmetry": "A (∥ b)", "relative_intensity": 21, "raman_active": true, "kinetic_energy": "Be 92%", "motion": "stretches Be–As and Be–P"}, {"frequency_cm-1": 515, "symmetry": "B (⊥ b)", "relative_intensity": 12, "raman_active": true, "kinetic_energy": "Be 89%", "motion": "stretches Be–P"}, {"frequency_cm-1": 557, "symmetry": "B (⊥ b)", "relative_intensity": 89, "raman_active": true, "kinetic_energy": "Be 84%", "motion": "stretches Be–P and Be–As"}, {"frequency_cm-1": 562, "symmetry": "A (∥ b)", "relative_intensity": 52, "raman_active": true, "kinetic_energy": "Be 83%, P 16%", "motion": "stretches Be–P"}, {"frequency_cm-1": 583, "symmetry": "A (∥ b)", "relative_intensity": 25, "raman_active": true, "kinetic_energy": "Be 88%", "motion": "stretches Be–P"}, {"frequency_cm-1": 594, "symmetry": "B (⊥ b)", "relative_intensity": 100, "raman_active": true, "kinetic_energy": "Be 77%, P 22%", "motion": "stretches Be–P"}]}, "structure": {"cell": {"a": 11.738, "b": 5.235, "c": 5.241, "beta": 116.48}, "sites": [["Be", "4c", 0.1283, 0, 0.87], ["Ge", "4c", 0.1264, 0.513, 0.3815], ["As", "2a", 0, 0.2265, 0], ["P", "2b", 0, 0.7838, 0.5], ["P", "4c", 0.25, 0.2572, 0.7739]], "relaxed_in": "r²SCAN", "starting_structure": "a calculated one from the Open Quantum Materials Database"}, "ground_state": {"method": "r²SCAN", "program": "dft", "energy_above_hull_meV_per_atom": 4, "magnetic_order": "none"}, "notes_on_the_results": {"notes": ["The second strongest line, at 557 cm⁻¹, is 89% as strong as the strongest, so a small error could make them change places.", "The Born charges, as means over directions and each element's atoms, are 0.99 for Be, 1.91 for Ge, −1.20 for As and −1.53 for P.", "The remaining notes are on the crystal's structure and ground state.", "At its size, the gap in r²SCAN is typically 20 to 40% too narrow, by our tests, and can be under half the real one."]}, "run_times": {"this_property": ["r²SCAN DFPT Γ-point phonons, permittivity and Born charges with their ground state (8 atoms, 147 k-points, 256-point k-mesh for the field's response in a reduced basis): 4.5 min on 16 vCPUs (AMD EPYC)."]}}